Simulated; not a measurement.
{"material": "amorphous Si₄₈B₂₇N₂₅ at 2.576 g/cm³", "nominal_atomic_percent": {"B": 27.0, "N": 25.0, "Si": 48.0}, "how_its_cells_were_made": "Learned potentials (NEPs) cooled 6 melts of about 100 atoms (starting temperature 3300 to 3600 K) at 7.4 to 120 K/ps, at the stated density. Of several coolings of each, the amorphous one of lowest energy was annealed by the learned potential PET-MAD. The amorphous ones were 5 from NEP89. VASP, in r²SCAN+rVV10 without spin, then relaxed each glass's atoms at 0 K. Springs hindered gas molecules from forming while it was hot. The density is an input. So fast a quench leaves far more dangling bonds than a real film has, and the composition may really crystallise or unmix.", "remarks": ["Some of these results are doubtful; see the notes after them."], "cell": "Number 4 of 5. One cell's values scatter about the glass's.", "atoms_in_the_cell": {"B": 27, "N": 25, "Si": 48}, "structure": {"method": "A learned potential's quench, last relaxed in r²SCAN+rVV10 by our DFT code.", "cubic_cell_side_angstrom": 10.866, "positions_angstrom": {"B": [[6.07, 9.82, 8.08], [6.29, 3.83, 9.72], [7.28, 9.06, 4.19], [10.74, 3.51, 4.56], [7.17, 6.34, 5.99], [1.21, 1.3, 5.72], [10.72, 6.39, 6.47], [6.27, 7.55, 4.68], [1.09, 9.59, 7.5], [10.3, 3.39, 7.93], [2.34, 2.46, 3.6], [4.82, 6.72, 7.63], [4.77, 10.66, 2.02], [6.42, 6.15, 7.52], [3.21, 8.94, 2.73], [1.96, 0.04, 9.3], [8.35, 9.07, 2.82], [3.49, 9.93, 7.58], [3.84, 2.21, 2.72], [7.71, 8.02, 5.58], [1.09, 2.91, 7.73], [8.87, 8.3, 4.28], [10.66, 6.82, 8.08], [0.98, 3.41, 3.27], [5.21, 10.76, 6.05], [0.55, 0.67, 0.45], [2.33, 7.87, 0.59]], "N": [[6.37, 8.57, 0.15], [4.9, 2.07, 7.69], [1.92, 1.36, 4.45], [4.92, 9.72, 7.08], [5.24, 6.36, 1.78], [4.71, 3.08, 1.91], [5.87, 10.69, 9.2], [2.78, 5.06, 2.0], [2.39, 9.27, 6.94], [3.63, 7.8, 10.83], [4.04, 0.63, 5.65], [1.84, 2.08, 6.83], [4.03, 0.76, 2.81], [3.23, 0.03, 8.6], [2.25, 8.13, 2.04], [2.84, 9.48, 4.04], [8.09, 0.1, 0.06], [10.69, 10.27, 0.52], [6.6, 2.59, 10.53], [4.07, 1.88, 10.39], [5.65, 0.36, 1.06], [4.48, 9.24, 2.11], [1.57, 0.99, 10.35], [1.0, 9.93, 8.91], [1.12, 7.71, 10.66]], "Si": [[7.69, 7.42, 10.6], [10.5, 4.78, 0.22], [9.28, 8.07, 8.97], [8.44, 7.23, 1.96], [10.37, 6.07, 2.1], [7.37, 5.47, 9.25], [5.34, 2.03, 0.66], [4.46, 4.71, 9.91], [10.68, 4.41, 6.25], [7.48, 4.01, 2.8], [4.86, 7.89, 6.04], [4.99, 7.96, 1.02], [3.2, 0.26, 4.23], [3.74, 6.89, 9.32], [4.57, 1.0, 9.02], [4.36, 4.84, 1.37], [1.39, 6.66, 9.22], [1.54, 4.01, 1.32], [2.77, 8.44, 5.44], [9.12, 6.51, 5.34], [1.54, 6.47, 5.31], [3.34, 5.53, 6.89], [9.42, 4.82, 3.76], [9.89, 0.52, 3.24], [0.05, 2.03, 1.96], [6.52, 10.29, 10.77], [6.38, 4.37, 5.71], [0.93, 7.63, 3.05], [8.17, 1.82, 10.41], [2.34, 4.79, 3.69], [10.57, 9.32, 4.08], [10.83, 10.49, 6.11], [8.68, 0.32, 6.74], [9.07, 3.21, 1.18], [0.11, 9.08, 10.13], [7.83, 9.03, 7.41], [6.53, 6.29, 3.0], [2.23, 4.36, 8.85], [3.66, 2.13, 6.43], [8.63, 2.21, 8.11], [6.3, 3.19, 7.77], [2.48, 2.49, 10.56], [6.96, 0.08, 5.1], [4.08, 4.09, 5.24], [7.2, 2.45, 4.49], [9.42, 2.02, 4.91], [9.1, 10.4, 1.36], [9.77, 5.13, 8.93]]}}, "density": {"method": "It's an input.", "g_per_cm3": 2.58}, "pressure": {"method": "The static pressure at that density, in r²SCAN+rVV10 by our DFT code.", "known_error": "It was within 1.5 GPa of VASP's in 19 films. It depends on the quench, and isn't a prediction of a deposited film's stress.", "gpa": 0.9}, "thermal_conductivity": {"method": "Calculated by the harmonic theory of Allen and Feldman, in r²SCAN+rVV10 without spin, by our plane-wave PAW DFT code. That relaxed the cell's atoms again at its volume, to 0.003 eV/Å, and found its force constants by perturbation theory, at 500 eV and the k-point (¼, ¼, ¼). They were interpolated to 4×4×4 wavevectors. The long-ranged forces of the Born charges are left out in this cell, where the filled and empty levels at that k-point, which may be a defect's, lie within 0.5 eV, and the levels there are smeared by 0.05 eV. A mode's diffusivity sums its couplings to the others by the heat flux, and we gave that sum's delta function a Gaussian's standard deviation of 1.5 meV, which is four spacings of the lower half of the modes. The modes have Bose–Einstein statistics, and the structure is frozen at every temperature. Anharmonicity, the long free paths of sound waves, any electrons' heat and a film's interfaces are left out.", "known_error": "It failed its check, and can read far too low. For 17 films of silicon nitride, silicon and carbon at room temperature, it gave a median 0.7 of the measured value, and 0.4 to 1.0 for eight in ten. It told them apart no better than one constant does. Hydrogenated silicon came out at a third of the measured value, and a bulk diamond-like carbon at under a tenth. Three carbon films read 0.8 to 1.5 at room temperature, and 0.4 to 0.9 at 100 K.", "cautions": ["Some of these results are doubtful; see the notes after them."], "at_300_k_w_per_m_k": 0.902, "along_x_y_and_z_at_300_k_w_per_m_k": [0.904, 0.831, 0.97], "by_temperature_w_per_m_k": {"100 K": 0.436, "150 K": 0.633, "200 K": 0.761, "250 K": 0.845, "300 K": 0.902, "400 K": 0.969, "500 K": 1.01, "600 K": 1.03}, "notes_on_the_results": {"cautions": ["In this cell, halving or doubling the Gaussian changes the value at 100 K by 14%."]}}, "notes_on_the_results": {"remarks": ["1 of the 6 melts ended with crystallites or stacked layers, and is left out."]}, "run_times": ["r²SCAN+rVV10 relaxation, perturbation theory and Allen–Feldman sums in our DFT code (100 atoms): 507 s on 16 vCPUs (AMD EPYC)."]}